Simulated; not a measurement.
{"formula": "Zr4C3O", "space_group": "Cmmm", "property": "phonon-limited electrical resistivity", "method": {"name": "Harmonic phonons and their coupling to the electrons by linear response in r²SCAN, without spin–orbit coupling, and then the Boltzmann equation, whose result our own script scales to the converged plasma energy", "program": "dft", "known_error": "In our tests it gave 0.35 to 1.6 times the measured resistivities of 37 compounds, and typically 0.85 times."}, "notes": ["The mesh of phonons stands for a supercell 11 Å wide. The electrons' smearing of 0.4 eV, with which the phonons were calculated, can hide a weak charge-density wave. For the sums over the Fermi surface, the phonons and their coupling were interpolated onto a much denser mesh.", "The resistivity that is given without an axis is the inverse of the conductivity's mean over directions, the mean free path is a mean too, and the plasma energy a root mean square.", "In our tests on 20 superconductors, λ in r²SCAN was typically 1.5 times the value inferred from experiment."], "caution": "Some of these results are doubtful; see the notes after them.", "values": {"resistivity_300K_microohm_cm": 17, "resistivity_by_axis_300K_microohm_cm": {"a": 21, "b": 16, "c": 17}, "resistivity_rise_300K_percent_per_K": 0.47, "resistivity_77K_microohm_cm": 1.1, "resistivity_of_8nm_wire_along_best_of_three_axes_300K_microohm_cm": 25, "current_weighted_mean_free_path_300K_nm": 9.3, "drude_lifetime_300K_fs": 12, "electronic_thermal_conductivity_by_wiedemann_franz_300K_W_per_m_K": 42, "plasma_energy_eV": 4.9, "plasma_energy_by_axis_eV": {"a": 4.4, "b": 5.2, "c": 5.0}, "root_mean_square_fermi_speed_1e6_m_per_s": 0.73, "states_of_both_spins_at_fermi_level_per_eV_per_atom": 0.22, "electron_phonon_coupling_lambda": 0.4, "transport_electron_phonon_coupling": 0.46, "phonon_energy_below_which_half_of_the_transport_coupling_lies_meV": 34, "phonon_energy_below_which_half_of_the_resistivity_at_77K_lies_meV": 22}, "structure": {"cell": {"a": 6.642, "b": 9.347, "c": 3.306}, "sites": [["Zr", "4g", 0.2611, 0, 0], ["Zr", "4j", 0, 0.2528, 0.5], ["C", "2c", 0.5, 0, 0.5], ["C", "4e", 0.25, 0.25, 0], ["O", "2d", 0, 0, 0.5]], "relaxed_in": "r²SCAN", "starting_structure": "a calculated one from the Alexandria database"}, "ground_state": {"method": "r²SCAN", "program": "dft", "energy_above_hull_meV_per_atom": 6, "magnetic_order": "none"}, "notes_on_the_results": {"notes": ["In μΩ cm, the resistivity is 1207 times the transport coupling, λ_tr, over the square of the plasma energy in eV, times 0.79 for how fully 300 K excites the phonons, and times 0.97 for the rest: the current favours the states that scatter least, and the bands change within kT of the Fermi level. The rise with temperature and the value at 77 K are by Ziman's formula, which at 77 K lay 10 to 80% above the full Boltzmann equation in our tests.", "The wire is a square one along b, the best of three directions at right angles, whose walls scatter every electron diffusely. Wires in other directions may differ: in our two tests on cubic metals, they gave up to 7% more in NiAl, and about twice as much in ReO₃.", "The mean free path isn't scaled to the converged plasma energy, and its convergence with the mesh for the Fermi surface wasn't checked. With an eighth of the points on the mesh for the Fermi surface, the resistivity comes out within 1%, and the wire's differs by 1%. The full mesh's density of states is within 3% of the converged one. The phonons' own mesh wasn't refined. At q = (0, 0, 0.5), q = (0, 1, 0.5) and q = (0.5, 0.5, 0) in the reciprocal axes of the cell that is given, where a distortion would double the primitive cell, the phonons are merely interpolated, so an instability there could be missed."]}, "run_times": {"this_property": ["r²SCAN single point, 2 runs (8 atoms): 6 s (96 k-points) and 17 s (864 k-points) on 4 vCPUs (Intel Xeon).", "r²SCAN relaxation (8 atoms, 384 k-points, 3 steps): 7 s on 4 vCPUs (AMD EPYC 9R45).", "r²SCAN DFPT electron–phonon coupling with its ground state, Boltzmann resistivity and Eliashberg equations (8 atoms, 324 k-points, 12-point q-mesh, 6,144-point fine k- and q-mesh): 55 min on 60 vCPUs (Intel Xeon).", "Together these used 55 vCPU-hours."]}}